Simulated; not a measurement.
{"formula": "C14H19NO4S", "space_group": "P2_1", "property": "orbital make-up of the electronic states", "method": {"name": "r²SCAN+rVV10, with Löwdin's projections of the states", "program": "our DFT code", "known_error": "In our tests on 61 crystals, our DFT code and VASP agreed within 0.05 eV on a centre and 1 point on a share nine times in ten, but another choice of orbitals often changes a share by 10 to 60% of itself, and typically moves a centre by 0.1 eV, or by 0.3 for an early metal's d and 0.7 for a metal's p."}, "notes": ["Our DFT code projects the states on free atoms' orbitals, made orthogonal by Löwdin's method, and our own script averages over energy, so counts and shares are approximate.", "A shell's centre is the mean energy of the middle 80% of its filled states, over all its element's atoms, and its marks are the means around their 10% and 90% points. Its count includes its share of the bonds, so a formally empty shell has one too.", "What a shell has below the lowest energy that is counted, as in the 2s bands of N, O and F, is left out, so its count can be short.", "Energies are from the valence-band top, and states are counted down to −12 eV. A shell may have gaps between its marks, so its centre is a mean and needn't be a level. Weight in a distant band can pull a mark far out, and the centre too.", "The shares of the highest filled and the lowest empty state are means over any states that are degenerate with them. Those within 0.3 eV can differ, since a flatter band nearby can outweigh that state.", "The rest of the states lies in shells that aren't named, such as most elements' outer s, or in no orbital, as between the atoms.", "The remaining notes are on the crystal's structure and ground state.", "In a crystal of molecules, the gap in r²SCAN+rVV10 was typically 35 to 45% narrower than by G₀W₀ in our tests."], "values": {"filled_shells": {"C 2p": {"electrons_per_atom": 2.7, "centre_eV": -4.83, "lower_mark_eV": -8.8, "upper_mark_eV": -1.3}, "H 1s": {"electrons_per_atom": 0.6, "centre_eV": -5.28, "lower_mark_eV": -9.4, "upper_mark_eV": -2.7}, "O 2p": {"electrons_per_atom": 4.5, "centre_eV": -3.86, "lower_mark_eV": -7.8, "upper_mark_eV": -1.0}, "N 2p": {"electrons_per_atom": 3.7, "centre_eV": -5.5, "lower_mark_eV": -10.0, "upper_mark_eV": -1.0}, "S 3p": {"electrons_per_atom": 4.0, "centre_eV": -1.9, "lower_mark_eV": -6.1, "upper_mark_eV": 0.0}}, "shares_within_0.3_eV_of_the_valence_band_top_percent": {"S 3p": 74, "C 2p": 13, "O 2p": 5, "N 2p": 4, "H 1s": 2, "the rest": 2}, "shares_within_0.3_eV_of_the_conduction_band_bottom_percent": {"C 2p": 49, "O 2p": 22, "S 3p": 14, "H 1s": 4, "the rest": 10}, "shares_of_the_highest_filled_state_percent": {"S 3p": 72, "C 2p": 15, "O 2p": 5, "N 2p": 4, "H 1s": 2, "the rest": 2}, "shares_of_the_lowest_empty_state_percent": {"C 2p": 53, "O 2p": 19, "S 3p": 12, "H 1s": 4, "the rest": 11}}, "structure": {"cell": {"a": 6.029, "b": 13.215, "c": 8.597, "beta": 93.75}, "sites": [["C", "2a", -0.0085, 0, 0.2875], ["C", "2a", 0.109, 0.3688, 0.536], ["C", "2a", 0.0962, 0.8217, 0.4514], ["C", "2a", 0.1456, 0.7256, 0.5416], ["C", "2a", 0.1615, 0.4573, 0.6179], ["C", "2a", 0.1668, 0.6039, 0.1051], ["C", "2a", 0.1954, 0.9528, 0.272], ["C", "2a", 0.2468, 0.8639, 0.3532], ["C", "2a", 0.3, 0.8832, 0.7831], ["C", "2a", 0.306, 0.0385, 0.654], ["C", "2a", 0.3157, 0.3414, 0.9619], ["C", "2a", 0.3404, 0.6443, 1.0039], ["C", "2a", 0.3357, 0.3013, 0.1273], ["C", "2a", 0.4177, 0.7817, 0.8156], ["H", "2a", 0.075, 0.5426, 0.0449], ["H", "2a", 0.047, 0.5703, 0.7732], ["H", "2a", 0.0258, 0.7145, 0.6301], ["H", "2a", 0.1297, 0.6598, 0.4642], ["H", "2a", 0.0487, 0.6619, 0.1357], ["H", "2a", 0.1256, 0.7539, 0.9269], ["H", "2a", 0.1421, 0.3598, 0.9314], ["H", "2a", 0.1406, 0.0228, 0.6014], ["H", "2a", 0.2285, 0.336, 0.4616], ["H", "2a", 0.249, 0.5709, 0.2098], ["H", "2a", 0.279, 0.1595, 0.0937], ["H", "2a", 0.2976, 0.0854, 0.7576], ["H", "2a", 0.2744, 0.3581, 0.2055], ["H", "2a", 0.3216, 0.4933, 0.6076], ["H", "2a", 0.3148, 0.9859, 0.1978], ["H", "2a", 0.4079, 0.8285, 0.3441], ["H", "2a", 0.3698, 0.2855, 0.8789], ["H", "2a", 0.4135, 0.4104, 0.9507], ["H", "2a", 0.4082, 0.0733, 0.5692], ["O", "2a", 0.1198, 0.9029, 0.8294], ["O", "2a", 0.2009, 0.2147, 0.1451], ["O", "2a", 0.4155, 0.9444, 0.6971], ["O", "2a", 0.4791, 0.1001, 0.004], ["N", "2a", 0.2865, 0.7303, 0.9264], ["S", "2a", 0.427, 0.7108, 0.6303]], "relaxed_in": "r²SCAN+rVV10", "starting_structure": "a measured one from the Crystallography Open Database"}, "ground_state": {"method": "r²SCAN+rVV10", "program": "our DFT code", "energy_above_hull_meV_per_atom": 162, "magnetic_order": "none"}, "notes_on_the_results": {"notes": ["The remaining notes are on the crystal's structure and ground state.", "Its volume ends 5% smaller than in the measured structure from which it began. The calculation leaves out thermal and zero-point expansion."]}, "run_times": {"this_property": ["Our DFT code, r²SCAN+rVV10 single point with density of states (78 atoms, 36 k-points, 315-point k-mesh for the density of states): 4.8 min on 16 vCPUs (Intel Xeon)."]}}